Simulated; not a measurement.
{"formula": "Ca4PtO6", "space_group": "R-3c", "property": "surface energy and band edges", "of": {"face": "(0 1 -1 2)", "termination": "half a plane of Ca, with O at 0.60 Å, O at 1.18 Å, Ca at 1.67 Å and PtO at 2.26 Å beneath it as cut"}, "method": {"name": "r²SCAN on a slab, with HSE06 for the band edges that are marked so", "program": "dft", "known_error": "In our tests on ten faces, ionisation energies were on average 0.4 eV off in HSE06 and 0.8 in r²SCAN, and up to 1.1 and 1.7 too low (MgO), and seven faces' affinities 0.3 and 0.4 eV off on average, and up to 0.9 and 1.2; the surface energy is untested."}, "notes": ["The band edges are the crystal's own, and leave out the face's states in the gap.", "The cut leaves half of one plane on each side, and a face that ends in a whole plane can have very different values.", "The cut breaks 29.5 Ca–O (2.32 to 2.73 Å) bonds per nm², for the two new faces together.", "The slab is bare and stoichiometric. A learned potential (PET-OMat) chose its cut and starting positions, from which r²SCAN relaxed it, with its middle held. A reconstruction may have been missed.", "The values leave out spin–orbit coupling.", "The remaining notes are on the crystal's structure and ground state.", "In our tests on compounds of Rh, Ir, Pd, Pt or Au with oxygen or a halogen, the gap in r²SCAN was typically 30 to 50% narrower than HSE06's, which may itself be too wide."], "caution": "Some of these results are doubtful; see the notes after them.", "structure": {"cell": {"a": 9.317, "c": 11.209}, "sites": [["Ca", "6a", 0, 0, 0.25], ["Ca", "18e", 0.3635, 0, 0.25], ["Pt", "6b", 0, 0, 0], ["O", "36f", 0.0334, 0.1923, 0.3951]], "relaxed_in": "r²SCAN", "starting_structure": "a measured one from the Crystallography Open Database", "slab": {"atoms": 110, "thickness_A": 23.0, "surface_cell": {"a": 6.55, "b": 9.32, "gamma": 90.0}}}, "values": {"surface_energy_J_per_m2": 1.47, "ionisation_energy_eV": 2.39, "electron_affinity_eV": -0.47, "ionisation_energy_hse06_eV": 3.11, "electron_affinity_hse06_eV": -1.09, "gap_at_face_eV": 1.64, "empty_surface_states_below_conduction_bottom_eV": 1.22, "tensile_surface_stress_averaged_over_directions_N_per_m": 1.6, "outer_atoms_move_out_from_slab_middle_A": {"Ca": {"least": -0.3, "greatest": 0.06}}}, "ground_state": {"method": "r²SCAN", "program": "dft", "energy_above_hull_meV_per_atom": 5, "magnetic_order": "none"}, "notes_on_the_results": {"notes": ["The lowest of the face's empty states lies only 0.75 eV under the vacuum level, and so may reach well outside the face.", "Another cut of this face gives 1.81 J/m²."]}, "run_times": {"this_property": ["The learned potential PET-OMat, first guess at the structure, which DFT may not use (22 atoms): 9 s on 4 vCPUs (AMD EPYC).", "The learned potential PET-OMat, screening and relaxations of candidate slabs, 3 runs (at most 128 atoms): from 84 s (1 face) to 5.7 min (12 faces) on 16 vCPUs (AMD EPYC), summing to 9.3 min.", "r²SCAN relaxation in a fixed cell, 9 runs (cell with vacuum): from 26 s (66 atoms, 6 k-points, 5 steps) to 4.0 min (110 atoms, 24 k-points, 5 steps) on 16 vCPUs (AMD EPYC), summing to 10 min.", "r²SCAN single point, 13 runs: from 15 s (66 atoms, 4 k-points, cell with vacuum) to 5.5 min (110 atoms, 54 k-points, cell with vacuum) on 16 vCPUs, summing to 17 min.", "r²SCAN single point, 4 runs: from 13 s (22 atoms, 4×4×4 k-mesh) to 35 s (44 atoms, 4 k-points, cell with vacuum) on 4 vCPUs (AMD EPYC), summing to 92 s.", "r²SCAN single point with band energies, 4 runs (cell with vacuum): from 89 s (66 atoms, 16 k-points, bands at 20 k-points) to 8.2 min (110 atoms, 54 k-points, bands at 14 k-points) on 16 vCPUs (AMD EPYC), summing to 14 min.", "r²SCAN single point with band energies (22 atoms, 32 k-points, bands at 1 k-point): 11 s on 4 vCPUs (AMD EPYC).", "HSE06 single point, 5 runs: from 16 s (22 atoms, 32 k-points) to 6.5 min (66 atoms, 12 k-points, cell with vacuum) on 16 vCPUs (AMD EPYC), summing to 10 min.", "Together these used 16 vCPU-hours.", "These runs were for 4 cuts of its faces together."]}}